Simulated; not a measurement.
{"formula": "Sc2MgIr3", "space_group": "Cmmm", "property": "orbital make-up of the electronic states", "method": {"name": "r²SCAN, with Löwdin's projections of the states", "program": "our DFT code", "known_error": "In our tests on 61 crystals, our DFT code and VASP agreed within 0.05 eV on a centre and 1 point on a share nine times in ten, but another choice of orbitals often changes a share by 10 to 60% of itself, and typically moves a centre by 0.1 eV, or by 0.3 for an early metal's d and 0.7 for a metal's p."}, "notes": ["Our DFT code projects the states on free atoms' orbitals, made orthogonal by Löwdin's method, and our own script averages over energy, so counts and shares are approximate.", "A shell's centre is the mean energy of the middle 80% of its filled states, over all its element's atoms, and its marks are the means around their 10% and 90% points. Its count includes its share of the bonds, so a formally empty shell has one too.", "Energies are from the Fermi level, and states are counted down to −12 eV, or −17 for Sc 3d. A shell may have gaps between its marks, so its centre is a mean and needn't be a level. Weight in a distant band can pull a mark far out, and the centre too.", "Densities of states are of both spins, and are converged to about 5%, except beside narrow peaks and in dips. Those at the Fermi level are averaged over about 0.1 eV, so beside a steep edge they take in its tail.", "The rest of the states lies in shells that aren't named, such as most elements' outer s, or in no orbital, as between the atoms. Most metals' empty p shells aren't projected on, so their neighbours' counts and shares take in part of that weight.", "The d shell of Sc is wide enough to take in part of the neighbours' states, so its weight in the filled states and at the Fermi level can be too high.", "These states are calculated without spin–orbit coupling, which would split Ir 5d."], "structure": {"cell": {"a": 4.469, "b": 13.38, "c": 3.198}, "sites": [["Sc", "4i", 0, 0.3365, 0], ["Mg", "2a", 0, 0, 0], ["Ir", "2c", 0.5, 0, 0.5], ["Ir", "4j", 0, 0.167, 0.5]], "relaxed_in": "r²SCAN", "starting_structure": "a calculated one from the Alexandria database"}, "values": {"filled_shells": {"Sc 3d": {"electrons_per_atom": 1.9, "centre_eV": -2.71, "lower_mark_eV": -4.5, "upper_mark_eV": -0.7}, "Ir 5d": {"electrons_per_atom": 8.2, "centre_eV": -2.56, "lower_mark_eV": -4.1, "upper_mark_eV": -1.2}}, "states_at_the_fermi_level_per_eV_per_atom": 0.31, "mean_states_per_eV_per_atom_in_ranges_from_the_fermi_level": {"−1.5 to 0 eV": 0.72, "−0.3 to 0 eV": 0.34, "0 to 0.3 eV": 0.3, "0 to 1.5 eV": 0.31}, "shares_at_the_fermi_level_percent": {"Ir 5d": 37, "Sc 3d": 27, "the rest": 36}, "states_at_the_fermi_level_per_eV_per_atom_of_its_element": {"Sc 3d": 0.25, "Ir 5d": 0.23}}, "ground_state": {"method": "r²SCAN", "program": "our DFT code", "energy_above_hull_meV_per_atom": 0, "magnetic_order": "none"}, "notes_on_the_results": {"notes": ["Within 1.5 eV of the Fermi level the density of states, per eV and atom and averaged over about 0.1 eV, is highest (1.41) at the lower end of that range. Within 1.5 eV of the Fermi level it is lowest (0.079) at +0.75 eV."]}, "run_times": {"this_property": ["Our DFT code, r²SCAN single point with density of states (6 atoms, 891 k-points, 5,376-point k-mesh for the density of states): 28 s on 16 vCPUs (AMD EPYC)."]}}